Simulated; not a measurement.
{"formula": "C4H13NO6P2Zn", "space_group": "P-1", "property": "phonon spectrum", "method": {"name": "harmonic phonons by finite displacements in r²SCAN+rVV10", "program": "The DFT code for the forces and phonopy 4.13 for the interpolation, with our own scripts for the force constants and sums", "known_error": "In our tests of r²SCAN on insulators without moments, the highest optical frequency at Γ, without any longitudinal shift, was typically 1.3% from the measured one (91 crystals) and the entropy at 298 K 1.2% (62), with nine in ten within about 6 and 4%, but one soft polar mode was 30% too low."}, "notes": ["The force constants are from frozen waves at 8 distinct wavevectors, on a superlattice that is at least 9 Å across.", "The LO–TO splitting is from Born charges and ε∞ found by perturbation theory with r²SCAN.", "The optical frequencies at Γ are without the shift of the longitudinal modes.", "The sums over the modes are given whether or not the crystal survives to each temperature, and leave out anharmonicity and thermal expansion.", "An instability between the calculated wavevectors could be missed, as could a weak one to a uniform strain.", "The Debye temperature is that of a Debye spectrum with the same mean frequency, and can lie far from the usual one, which rests on the sound waves.", "The dispersion's lines are in the reciprocal axes of the conventional cell, and run from Γ up to the wave that doubles the primitive cell. A point with * is interpolated, which is least sure for the lowest branches, and can make a real mode imaginary. At ζ = 0 the longitudinal modes have their shift for that direction. On a superlattice under 10 Å across, a low mode with * can be off by half or more, as one was in our test of HfVGe. Only the lowest and the highest modes are listed, and … stands for the rest.", "Wavevectors q are in the reciprocal axes of the conventional cell.", "The remaining notes are on the crystal's structure and ground state.", "The gap in r²SCAN+rVV10 is typically 20 to 30% too narrow, by our tests."], "caution": "Some of these results are doubtful; see the notes after them.", "structure": {"cell": {"a": 4.802, "b": 9.891, "c": 10.291, "alpha": 94.08, "beta": 97.98, "gamma": 90.57}, "sites": [["N", "2i", 0.1504, 0.0557, 0.1905], ["H", "2i", 0.0593, 0.4176, 0.3471], ["H", "2i", -0.0084, 0.0608, 0.2485], ["H", "2i", 0.0974, 0.6247, 0.2287], ["H", "2i", 0.066, 0.4841, 0.9037], ["H", "2i", 0.1059, 0.1194, 0.114], ["H", "2i", 0.1583, 0.9579, 0.1508], ["H", "2i", 0.1839, 0.6761, 0.7683], ["H", "2i", 0.2618, 0.579, 0.4858], ["H", "2i", 0.3118, 0.3953, 0.6527], ["H", "2i", 0.3384, 0.0826, 0.2482], ["H", "2i", 0.32, 0.7267, 0.0068], ["H", "2i", 0.4676, 0.3408, 0.4013], ["H", "2i", 0.5032, 0.4904, 0.7888], ["Zn", "2i", 0.3504, 0.1116, 0.6288], ["C", "2i", 0.1068, 0.4073, 0.827], ["C", "2i", 0.1658, 0.5988, 0.6859], ["C", "2i", 0.292, 0.4681, 0.7362], ["C", "2i", 0.3041, 0.6498, 0.5732], ["P", "2i", 0.1809, 0.8135, 0.5288], ["P", "2i", 0.2347, 0.2608, 0.9079], ["O", "2i", 0.001, 0.2097, 0.9785], ["O", "2i", 0.1406, 0.1914, 0.4827], ["O", "2i", 0.2666, 0.8484, 0.3973], ["O", "2i", 0.3039, 0.9155, 0.6441], ["O", "2i", 0.3391, 0.1554, 0.8126], ["O", "2i", 0.5044, 0.6924, 0.986]], "relaxed_in": "r²SCAN+rVV10", "starting_structure": "a measured one from the Crystallography Open Database"}, "values": {"has_imaginary_modes": null, "highest_frequency_cm-1": 3382, "optical_frequencies_at_gamma_cm-1": [52, 61, 69, 70, 79, 84, 88, 99, 105, 106, 121, 125, 130, 132, 133, 141, 150, 151, 158, 161, 165, 170, 174, 178, 179, 208, 208, 218, 219, 230, 242, 251, 255, 265, 270, 285, 290, 303, 303, 346, 349, 367, 375, 387, 390, 406, 408, 431, 439, 440, 441, 457, 468, 474, 481, 494, 500, 505, 513, 514, 522, 560, 563, 617, 621, 706, 711, 734, 735, 780, 781, 800, 802, 820, 826, 857, 861, 922, 925, 979, 985, 1010, 1010, 1025, 1027, 1028, 1039, 1042, 1043, 1052, 1061, 1063, 1065, 1070, 1080, 1100, 1104, 1134, 1143, 1193, 1196, 1207, 1209, 1247, 1252, 1258, 1260, 1311, 1314, 1327, 1331, 1337, 1339, 1373, 1374, 1420, 1427, 1430, 1445, 1466, 1469, 1471, 1473, 1482, 1485, 1487, 1487, 1503, 1509, 1735, 1741, 1741, 1745, 2993, 3003, 3003, 3007, 3013, 3014, 3021, 3021, 3030, 3031, 3050, 3051, 3061, 3062, 3074, 3074, 3088, 3090, 3102, 3103, 3250, 3254, 3258, 3259, 3369, 3374], "highest_longitudinal_frequency_at_gamma_cm-1": 3382, "frequencies_at_zone_boundary_cm-1": {"q = (0, 0, 1/2)": [23, 36, 46, 56, 61, 67, 69, 74, 84, 92, 99, 102, 108, 115, 124, 130, 132, 136, 143, 148, 150, 153, 159, 161, 168, 176, 178, 182, 208, 217, 221, 227, 230, 243, 250, 261, 267, 272, 287, 291, 303, 304, 348, 349, 370, 373, 385, 394, 407, 410, 427, 436, 444, 448, 456, 467, 475, 482, 492, 499, 504, 513, 517, 521, 563, 563, 621, 623, 707, 711, 734, 734, 779, 783, 800, 802, 821, 826, 858, 860, 922, 932, 978, 988, 1009, 1012, 1025, 1027, 1031, 1040, 1040, 1042, 1048, 1062, 1063, 1065, 1070, 1098, 1099, 1120, 1138, 1142, 1196, 1196, 1205, 1221, 1248, 1251, 1259, 1259, 1311, 1314, 1329, 1329, 1337, 1340, 1374, 1374, 1420, 1427, 1430, 1445, 1466, 1469, 1473, 1473, 1482, 1484, 1488, 1489, 1503, 1511, 1734, 1741, 1741, 1746, 2993, 3003, 3003, 3013, 3014, 3021, 3021, 3024, 3030, 3031, 3050, 3051, 3061, 3062, 3074, 3074, 3089, 3090, 3102, 3106, 3254, 3254, 3261, 3262, 3369, 3375], "q = (0, 1/2, 0)": [24, 31, 44, 56, 59, 65, 70, 84, 91, 93, 97, 107, 108, 111, 115, 125, 130, 131, 137, 147, 152, 157, 159, 165, 170, 178, 182, 188, 208, 208, 213, 225, 235, 239, 248, 261, 265, 268, 290, 297, 298, 306, 347, 351, 365, 369, 388, 388, 411, 414, 431, 433, 440, 443, 460, 470, 470, 482, 495, 497, 507, 516, 521, 522, 561, 569, 620, 621, 707, 711, 734, 734, 781, 784, 800, 801, 824, 826, 857, 861, 922, 925, 983, 994, 1010, 1011, 1025, 1027, 1039, 1041, 1043, 1046, 1050, 1062, 1065, 1067, 1069, 1086, 1100, 1100, 1133, 1145, 1194, 1198, 1204, 1214, 1246, 1252, 1258, 1260, 1311, 1315, 1326, 1331, 1337, 1339, 1373, 1374, 1420, 1427, 1430, 1445, 1466, 1469, 1471, 1473, 1482, 1485, 1487, 1488, 1506, 1510, 1734, 1741, 1741, 1745, 2992, 3003, 3004, 3013, 3013, 3018, 3021, 3021, 3030, 3031, 3050, 3051, 3061, 3062, 3074, 3074, 3088, 3090, 3101, 3104, 3250, 3253, 3258, 3259, 3368, 3380], "q = (0, 1/2, 1/2)": [29, 36, 44, 48, 53, 58, 78, 86, 93, 93, 96, 102, 108, 113, 114, 123, 125, 132, 150, 150, 151, 154, 158, 162, 168, 173, 181, 191, 207, 215, 223, 223, 231, 236, 252, 263, 265, 271, 292, 295, 298, 304, 349, 350, 366, 372, 387, 389, 411, 412, 429, 430, 440, 450, 459, 469, 470, 483, 490, 499, 506, 516, 517, 523, 559, 572, 621, 622, 707, 711, 734, 734, 781, 784, 800, 801, 824, 825, 858, 860, 923, 926, 983, 994, 1010, 1011, 1025, 1027, 1034, 1037, 1041, 1042, 1049, 1063, 1063, 1067, 1070, 1092, 1101, 1106, 1141, 1143, 1195, 1198, 1207, 1212, 1247, 1250, 1259, 1259, 1311, 1315, 1328, 1329, 1337, 1340, 1373, 1373, 1420, 1427, 1430, 1445, 1467, 1468, 1473, 1473, 1482, 1485, 1488, 1488, 1502, 1512, 1733, 1741, 1741, 1746, 2990, 3003, 3003, 3013, 3014, 3021, 3021, 3023, 3030, 3031, 3050, 3051, 3061, 3062, 3074, 3074, 3088, 3090, 3101, 3105, 3253, 3254, 3260, 3260, 3368, 3377], "q = (1/2, 1/2, 1/2)": [47, 69, 74, 76, 77, 80, 85, 93, 95, 97, 110, 113, 118, 118, 119, 124, 130, 141, 145, 146, 148, 150, 165, 166, 170, 171, 189, 190, 204, 208, 214, 232, 237, 242, 254, 256, 260, 273, 290, 294, 303, 307, 353, 354, 375, 378, 384, 389, 398, 401, 434, 435, 441, 448, 455, 467, 467, 482, 489, 495, 502, 505, 522, 523, 562, 563, 617, 620, 716, 720, 735, 738, 780, 781, 801, 807, 828, 831, 849, 852, 916, 923, 975, 979, 995, 1004, 1027, 1027, 1039, 1040, 1047, 1055, 1059, 1065, 1069, 1074, 1099, 1100, 1107, 1109, 1145, 1152, 1197, 1199, 1200, 1204, 1246, 1250, 1263, 1264, 1316, 1324, 1331, 1331, 1342, 1344, 1375, 1375, 1416, 1427, 1440, 1444, 1466, 1466, 1468, 1471, 1480, 1483, 1493, 1499, 1504, 1506, 1726, 1739, 1747, 1749, 2983, 2989, 3004, 3004, 3013, 3014, 3021, 3022, 3029, 3034, 3048, 3048, 3059, 3060, 3078, 3078, 3090, 3092, 3156, 3161, 3236, 3240, 3290, 3291, 3364, 3370], "q = (1/2, 0, 1/2)": [56, 58, 65, 67, 71, 76, 86, 96, 96, 97, 104, 118, 118, 120, 125, 136, 137, 144, 145, 146, 148, 149, 162, 165, 168, 172, 189, 191, 201, 211, 219, 221, 242, 244, 253, 257, 261, 264, 287, 290, 303, 309, 357, 365, 375, 376, 384, 390, 392, 397, 434, 437, 442, 445, 455, 468, 476, 478, 484, 498, 505, 506, 518, 524, 559, 564, 618, 619, 716, 720, 735, 738, 777, 782, 804, 805, 828, 830, 849, 852, 916, 923, 975, 979, 995, 1004, 1027, 1027, 1038, 1039, 1048, 1051, 1065, 1066, 1071, 1074, 1096, 1102, 1104, 1113, 1146, 1150, 1197, 1198, 1200, 1206, 1246, 1250, 1262, 1265, 1316, 1324, 1331, 1332, 1342, 1344, 1375, 1375, 1416, 1427, 1440, 1444, 1466, 1466, 1469, 1471, 1480, 1483, 1493, 1500, 1504, 1506, 1726, 1739, 1746, 1748, 2983, 2989, 3004, 3004, 3013, 3014, 3021, 3022, 3029, 3034, 3048, 3048, 3059, 3060, 3078, 3078, 3090, 3092, 3157, 3160, 3236, 3240, 3290, 3291, 3365, 3370], "q = (1/2, 0, 0)": [57, 62, 70, 72, 76, 81, 86, 87, 97, 97, 105, 106, 118, 123, 131, 133, 134, 138, 140, 147, 149, 155, 163, 164, 166, 171, 186, 192, 202, 204, 222, 228, 242, 244, 250, 252, 262, 273, 291, 292, 304, 308, 356, 358, 375, 376, 385, 389, 395, 395, 433, 438, 441, 442, 458, 467, 474, 478, 489, 497, 505, 506, 519, 524, 559, 564, 618, 620, 716, 720, 736, 737, 779, 780, 804, 805, 827, 831, 849, 851, 916, 924, 975, 979, 996, 1003, 1026, 1028, 1038, 1039, 1048, 1050, 1066, 1066, 1071, 1074, 1097, 1100, 1105, 1113, 1148, 1148, 1194, 1199, 1200, 1205, 1247, 1250, 1262, 1264, 1319, 1319, 1331, 1332, 1342, 1344, 1374, 1376, 1416, 1427, 1440, 1444, 1465, 1467, 1469, 1471, 1480, 1483, 1493, 1500, 1504, 1506, 1726, 1740, 1746, 1748, 2983, 2989, 3004, 3004, 3013, 3014, 3021, 3022, 3029, 3034, 3048, 3048, 3059, 3060, 3077, 3078, 3090, 3092, 3157, 3159, 3236, 3240, 3290, 3291, 3364, 3370], "q = (1/2, 1/2, 0)": [59, 60, 64, 73, 81, 88, 89, 94, 98, 100, 100, 114, 116, 119, 119, 129, 130, 138, 141, 146, 154, 156, 162, 162, 168, 171, 185, 195, 203, 210, 214, 234, 237, 238, 255, 255, 261, 272, 290, 290, 304, 306, 355, 359, 376, 376, 383, 391, 397, 400, 433, 437, 440, 442, 460, 467, 468, 483, 489, 492, 506, 506, 519, 525, 562, 562, 617, 620, 717, 720, 736, 737, 780, 781, 801, 807, 827, 831, 850, 850, 916, 924, 975, 980, 996, 1003, 1026, 1028, 1039, 1040, 1046, 1054, 1061, 1066, 1070, 1073, 1100, 1100, 1107, 1108, 1146, 1150, 1194, 1199, 1202, 1205, 1247, 1250, 1262, 1264, 1319, 1320, 1331, 1332, 1342, 1344, 1374, 1376, 1416, 1427, 1440, 1444, 1466, 1467, 1469, 1469, 1480, 1483, 1493, 1500, 1504, 1506, 1726, 1740, 1747, 1749, 2983, 2989, 3004, 3004, 3013, 3014, 3021, 3022, 3029, 3034, 3048, 3048, 3059, 3060, 3077, 3078, 3090, 3092, 3155, 3161, 3236, 3240, 3290, 3291, 3364, 3370]}, "dispersion_cm-1": {"(ζ, 0, 0)": {"ζ = 0": [0, 0, 0, 52, 61, 70, 70, 79, 84, 88, 99, 105, 106, 121, 125, 131, 133, "…", 3254, 3259, 3273, 3369, 3374], "ζ = 1/4*": [29, 37, 63, 70, 72, 75, 83, 86, 90, 96, 98, 111, 120, 124, 126, "…", 3247, 3277, 3284, 3367, 3372], "ζ = 1/2": [57, 62, 70, 72, 76, 81, 86, 87, 97, 97, 105, 106, 118, 123, 131, "…", 3240, 3290, 3291, 3364, 3370]}, "(0, ζ, 0)": {"ζ = 0": [0, 0, 0, 52, 61, 70, 70, 79, 86, 88, 99, 106, 106, 121, 125, 130, 133, 133, "…", 3254, 3258, 3259, 3369, 3380], "ζ = 1/4*": [15, 20, 41, 49, 62, 65, 71, 82, 87, 92, 96, 103, 109, 113, 122, "…", 3253, 3258, 3259, 3369, 3380], "ζ = 1/2": [24, 31, 44, 56, 59, 65, 70, 84, 91, 93, 97, 107, 108, 111, 115, "…", 3253, 3258, 3259, 3368, 3380]}, "(0, 0, ζ)": {"ζ = 0": [0, 0, 0, 52, 61, 70, 70, 79, 84, 88, 99, 105, 106, 121, 125, 130, 132, "…", 3254, 3259, 3263, 3369, 3375], "ζ = 1/4*": [15, 22, 35, 51, 61, 67, 71, 78, 83, 92, 99, 103, 106, 117, 125, "…", 3254, 3260, 3263, 3369, 3375], "ζ = 1/2": [23, 36, 46, 56, 61, 67, 69, 74, 85, 92, 99, 102, 108, 115, 124, "…", 3254, 3261, 3262, 3369, 3375]}}, "density_of_states": {"bin_width_cm-1": 200, "percent_of_modes": [17, 13, 11, 5, 6, 12, 9, 9, 2, 0, 0, 0, 0, 0, 1, 11, 4]}, "mean_frequency_cm-1": 1112, "mean_frequency_by_element_cm-1": {"N": 615, "H": 1684, "Zn": 186, "C": 799, "P": 609, "O": 487}, "debye_temperature_of_the_mean_frequency_K": 2133, "widest_gap_cm-1": 1234, "branch_groups": [{"branches": 42, "range_cm-1": [0, 309], "kinetic_energy_percent": {"O": 36, "C": 18, "H": 13, "Zn": 12, "N": 11}}, {"branches": 8, "range_cm-1": [346, 417], "kinetic_energy_percent": {"O": 40, "H": 30, "C": 20}}, {"branches": 14, "range_cm-1": [427, 525], "kinetic_energy_percent": {"O": 46, "H": 33, "P": 13}}, {"branches": 2, "range_cm-1": [558, 572], "kinetic_energy_percent": {"O": 45, "P": 24, "C": 20}}, {"branches": 2, "range_cm-1": [617, 631], "kinetic_energy_percent": {"O": 69, "P": 19}}, {"branches": 2, "range_cm-1": [706, 720], "kinetic_energy_percent": {"H": 86, "C": 11}}, {"branches": 2, "range_cm-1": [732, 738], "kinetic_energy_percent": {"H": 69, "C": 21}}, {"branches": 2, "range_cm-1": [777, 785], "kinetic_energy_percent": {"C": 43, "H": 23, "P": 19, "O": 14}}, {"branches": 2, "range_cm-1": [799, 807], "kinetic_energy_percent": {"C": 42, "H": 25, "P": 17, "O": 15}}, {"branches": 2, "range_cm-1": [820, 831], "kinetic_energy_percent": {"H": 87}}, {"branches": 2, "range_cm-1": [849, 861], "kinetic_energy_percent": {"H": 65, "C": 29}}, {"branches": 2, "range_cm-1": [916, 941], "kinetic_energy_percent": {"O": 56, "P": 32}}, {"branches": 4, "range_cm-1": [974, 1014], "kinetic_energy_percent": {"O": 43, "H": 32, "C": 13, "P": 13}}, {"branches": 14, "range_cm-1": [1025, 1126], "kinetic_energy_percent": {"C": 33, "O": 26, "H": 26, "P": 16}}, {"branches": 2, "range_cm-1": [1133, 1152], "kinetic_energy_percent": {"O": 49, "P": 26, "H": 24}}, {"branches": 4, "range_cm-1": [1193, 1223], "kinetic_energy_percent": {"H": 71, "C": 12}}, {"branches": 4, "range_cm-1": [1246, 1265], "kinetic_energy_percent": {"H": 68, "C": 30}}, {"branches": 6, "range_cm-1": [1311, 1344], "kinetic_energy_percent": {"H": 82, "C": 17}}, {"branches": 2, "range_cm-1": [1373, 1376], "kinetic_energy_percent": {"H": 66, "C": 34}}, {"branches": 1, "range_cm-1": [1416, 1420], "kinetic_energy_percent": {"H": 93}}, {"branches": 3, "range_cm-1": [1427, 1445], "kinetic_energy_percent": {"H": 93}}, {"branches": 10, "range_cm-1": [1465, 1512], "kinetic_energy_percent": {"H": 90}}, {"branches": 4, "range_cm-1": [1726, 1749], "kinetic_energy_percent": {"H": 100}}, {"branches": 10, "range_cm-1": [2983, 3038], "kinetic_energy_percent": {"H": 94}}, {"branches": 2, "range_cm-1": [3048, 3051], "kinetic_energy_percent": {"H": 92}}, {"branches": 2, "range_cm-1": [3059, 3062], "kinetic_energy_percent": {"H": 91}}, {"branches": 2, "range_cm-1": [3074, 3078], "kinetic_energy_percent": {"H": 91}}, {"branches": 2, "range_cm-1": [3088, 3092], "kinetic_energy_percent": {"H": 91}}, {"branches": 2, "range_cm-1": [3101, 3161], "kinetic_energy_percent": {"H": 94}}, {"branches": 4, "range_cm-1": [3236, 3291], "kinetic_energy_percent": {"H": 94}}, {"branches": 2, "range_cm-1": [3364, 3382], "kinetic_energy_percent": {"H": 92}}], "zero_point_energy_meV_per_atom": 206.8, "vibrational_free_energy_meV_per_atom": {"50 K": 207, "100 K": 206, "200 K": 200, "298 K": 191, "600 K": 141, "1000 K": 38}, "vibrational_entropy_J_per_K_mol_atoms": {"50 K": 1.1, "100 K": 3.3, "200 K": 7.4, "298 K": 11.0, "600 K": 20.1, "1000 K": 29.1}, "isochoric_heat_capacity_J_per_K_mol_atoms": {"50 K": 2.0, "100 K": 4.4, "200 K": 7.8, "298 K": 10.3, "600 K": 15.7, "1000 K": 19.5}, "isochoric_specific_heat_at_298_K_J_per_g_K": 0.928, "mean_on_site_force_constant_N_per_m": {"N": 1011, "H": 232, "Zn": 204, "C": 771, "P": 959, "O": 361}, "rms_displacement_along_one_axis_at_298_K_Å": null, "rms_displacement_along_one_axis_at_0_K_Å": null, "rms_displacement_by_axis_at_298_K_Å": null}, "ground_state": {"method": "r²SCAN+rVV10", "program": "dft", "energy_above_hull_meV_per_atom": 24, "magnetic_order": "none"}, "notes_on_the_results": {"notes": ["The zone's boundary is listed only where a wave doubles the cell. The softest mode there has 32% of its kinetic energy on O, 23% on Zn, 21% on P and 16% on C, and moves the atoms mostly along a.", "A mode at Γ or on the zone's boundary is too soft, beside the calculation's noise, to be sure of its frequency or that it's real, so the displacements are unsettled and may be far off, and the sums at 50 to 200 K are less sure than the rest."]}, "run_times": {"this_property": ["r²SCAN+rVV10 single point, 730 runs: from 9 s (54 atoms, 32 k-points) to 66 s (108 atoms, 16 k-points) on 16 vCPUs, summing to 5.9 h.", "r²SCAN DFPT permittivity and Born charges with their ground state (54 atoms, 20 k-points, further k-points of its own for the field's response): 31 s on 16 vCPUs (Intel Xeon).", "phonopy, phonon spectrum and thermal properties from given force constants (54 atoms): 31 s on 4 vCPUs (AMD EPYC).", "phonopy, phonon density of states from given force constants (54 atoms): 9 s on 4 vCPUs (AMD EPYC).", "phonopy, phonon dispersion from given force constants (54 atoms): 3 s on 4 vCPUs (AMD EPYC).", "Together these used 95 vCPU-hours."]}}